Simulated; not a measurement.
{"material": "Fm-3m HfN(100) on I4/mmm TiAl₃(001)", "family": "joints between two conductors", "design": {"substrate": "TiAl3", "film": "HfN", "fit": 1}, "method": "One abrupt interface between two stoichiometric slabs in vacuum, at 0 K, with the film strained to the substrate. Indices are on the axes of each space group's standard setting. Each crystal was relaxed beforehand in r²SCAN+rVV10 in VASP. The learned potential PET-MAD ranked its faces and endings, and with D3 chose the arrangement, and but for magnetic metals and some other magnets set the film's thinning and inner displacements and each slab's far face, which DFT holds as they are. r²SCAN+rVV10 in our DFT code (PAW, 480 eV, dipole correction) relaxed up to 6 Å on each side of the interface, and the same atoms of each slab alone, for up to three pairs of endings. The values are those of the pair with the highest work of separation less the cost of its two cuts, which is the potential's less what the bare slabs gain in DFT.", "check_against_measurements": {"summary": "The works were compared with published values for 30 pairs. The 6 pairs of solid elements, whose values rest on estimated surface energies, were 0.27 J/m² off (root mean square), but the 24 of a metal on a carbide, nitride or boride, mostly measured as liquid drops and then raised by 28% (the median by which the solid metals' calculated surface energies exceed their liquids' measured surface tensions), were 1.3 J/m² too high on average, and their differences hardly beat predicting none (1.15 against 1.26 J/m²). The work functions of 41 faces, nearly all of elements, were 0.31 eV off, and 0.11 eV too low on average. Works between other compounds, and the distance, are unchecked. About a fifth of the library was added after this comparison: most of its magnets, ordered alloys and semimetals, every crystal of over 24 atoms, and those with Pr, Nd or a noble gas.", "properties": {"work of separation": {"bar": "missed, with an error in a change of 1.18 J/m², against a bar of 0.45 and 1.44 for predicting no change", "least_change_taken_as_resolved": "1.45 J/m²"}, "contact potential": {"bar": "missed, with an error in a change of 0.41 eV, against a bar of 0.30 and 0.82 for predicting no change", "least_change_taken_as_resolved": "0.45 eV"}}}, "warnings": ["Nothing tests how far the two crystals would react in time, or whether this interface could be grown. Other faces, endings or oxygen contents can give very different values."], "substrate": {"formula": "TiAl3", "space_group": "I4/mmm", "lattice_lengths_A": [3.816, 3.816, 8.548], "face": "(001)", "cells_in_the_ending": 1, "outer_planes_before_relaxing": "TiAl, Al₂ at 2.1 Å", "on_the_relaxed_bare_face": "each element's outermost atom lies at a depth of 0.0 Å for Al and 0.1 Å for Ti", "bare_work_function_eV": 4.33}, "film": {"formula": "HfN", "space_group": "Fm-3m", "lattice_lengths_A": [4.514, 4.514, 4.514], "face": "(100)", "cells_in_the_ending": 1, "outer_planes_before_relaxing": "HfN, HfN at 2.3 Å", "on_the_relaxed_bare_face": "each element's outermost atom lies at a depth of 0.0 Å for N and 0.2 Å for Hf", "note": "The lattice lengths are the unstrained crystal's, and the bare levels the strained film's.", "bare_work_function_eV": 2.17}, "fit": "13 cells of HfN(100) on 9 of TiAl₃(001), with [05-1] along [100], in 131.0 Å² and 264 atoms; the film is strained by −0.5% and −0.5% in the plane and +0.4% along its normal", "values": {"work_of_separation_J_per_m2": 2.56, "shortest_distance_across_A": 2.29, "contact_potential_eV": -2.17}, "standard_errors": {}, "definitions": {"work_of_separation_J_per_m2": "The energy to part the interface into two relaxed slabs, with the film still strained.", "shortest_distance_across_A": "The shortest distance between an atom of the substrate and one of the film.", "contact_potential_eV": "The film's work function less the substrate's, on the bare faces that join."}, "search": ["the learned potential PET-MAD, with D3's dispersion, relaxed 32 placings of 2 pairs of endings, and has a work of separation of 2.35 J/m² for this one", "TiAl₃ ends, before relaxing and in one cell of its face, in TiAl, Al₂ at 2.1 Å", "HfN ends, before relaxing and in one cell of its face, in HfN, HfN at 2.3 Å"], "other_endings": ["in the same DFT with TiAl₃ ending in Al₂, TiAl at 2.1 Å, which ranks 0.53 J/m² behind: contact potential −2.05 eV and work of separation 2.00 J/m², with a bare work function of 4.22 eV for TiAl₃ and N–Al nearest across (its joined cell's furthest atom, of Hf, moved 0.39 Å)"], "bonding": "shortest distance across 2.29 Å (N–Al, the film's atom first); contacts within 1.17 times their covalent radii and 0.7 Å of both atoms' shortest: N–Ti 3.8 per nm² at 2.31–2.34 Å, Hf–Al 9.2 per nm² at 2.80–3.00 Å, Hf–Ti 6.1 per nm² at 2.87–2.92 Å", "structure": {"cell_A": [[11.447, 0.0, 0.0], [0.0, 11.447, 0.0], [0.0, 0.0, 38.4]], "symbols": "Al Al Ti Al Al Al Ti Al Al Al Ti Al Al Al Ti Al Al Al Ti Al Al Al Ti Al Al Al Ti Al Al Al Ti Al Al Al Ti Al Al Al Ti Al Al Al Ti Al Al Al Ti Al Al Al Ti Al Al Al Ti Al Al Al Ti Al Al Al Ti Al Al Al Ti Al Al Al Ti Al Al Al Ti Al Al Al Ti Al Al Al Ti Al Al Al Ti Al Al Al Ti Al Al Al Ti Al Al Al Ti Al Al Al Ti Al Al Al Ti Al Hf N Hf N Hf N Hf N Hf N Hf N Hf N Hf N Hf N Hf N Hf N Hf N Hf N Hf N Hf N Hf N Hf N Hf N Hf N Hf N Hf N Hf N Hf N Hf N Hf N Hf N Hf N Hf N Hf N Hf N Hf N Hf N Hf N Hf N Hf N Hf N Hf N Hf N Hf N Hf N Hf N Hf N Hf N Hf N Hf N Hf N Hf N Hf N Hf N Hf N Hf N Hf N Hf N Hf N Hf N Hf N Hf N Hf N Hf N Hf N Hf N Hf N Hf N Hf N Hf N Hf N Hf N Hf N Hf N Hf N Hf N Hf N Hf N Hf N Hf N Hf N Hf N Hf N", "substrate_atoms": 108, "positions_from_the_learned_potential_A": [[1.91, 3.82, 6.88], [3.82, 1.91, 6.88], [3.82, 3.81, 8.92], [1.91, 1.91, 8.98], [3.82, 1.91, 11.06], [1.91, 3.82, 11.06], [1.87, 1.89, 13.22], [3.82, 3.77, 13.14], [1.91, 3.64, 15.23], [3.9, 1.92, 15.28], [11.44, 11.44, 17.82], [1.74, 2.47, 18.02], [1.91, 7.63, 6.88], [3.82, 5.72, 6.88], [3.82, 7.63, 8.92], [1.91, 5.72, 8.98], [3.82, 5.72, 11.06], [1.91, 7.63, 11.06], [1.87, 5.68, 13.17], [3.77, 7.63, 13.14], [1.92, 7.54, 15.28], [3.79, 5.62, 15.16], [10.78, 4.04, 17.82], [1.91, 5.24, 17.21], [1.91, 0.0, 6.88], [3.82, 9.54, 6.88], [3.82, 11.45, 8.92], [1.91, 9.54, 8.98], [3.82, 9.54, 11.06], [1.91, 0.0, 11.06], [1.89, 9.58, 13.22], [3.78, 0.03, 13.22], [1.9, 0.16, 15.53], [3.64, 9.54, 15.23], [0.66, 7.4, 17.81], [2.47, 9.69, 18.01], [5.72, 3.82, 6.88], [7.63, 1.91, 6.88], [7.63, 3.81, 8.92], [5.72, 1.91, 8.98], [7.63, 1.91, 11.06], [5.72, 3.82, 11.06], [5.77, 1.87, 13.17], [7.68, 3.82, 13.14], [5.83, 3.79, 15.16], [7.81, 1.91, 15.23], [4.04, 0.66, 17.81], [6.2, 1.92, 17.21], [5.72, 7.63, 6.88], [7.63, 5.72, 6.88], [7.63, 7.63, 8.92], [5.72, 5.72, 8.98], [7.63, 5.72, 11.06], [5.72, 7.63, 11.06], [5.72, 5.72, 13.11], [7.63, 7.68, 13.14], [5.61, 7.65, 15.16], [7.65, 5.83, 15.16], [4.11, 3.73, 17.29], [5.72, 5.72, 17.02], [5.72, 0.0, 6.88], [7.63, 9.54, 6.88], [7.63, 11.45, 8.92], [5.72, 9.54, 8.98], [7.63, 9.54, 11.06], [5.72, 0.0, 11.06], [5.68, 9.57, 13.17], [7.66, 11.42, 13.22], [5.72, 0.0, 15.35], [7.54, 9.52, 15.28], [3.73, 7.33, 17.28], [5.24, 9.53, 17.21], [9.54, 3.82, 6.88], [0.0, 1.91, 6.88], [0.0, 3.81, 8.92], [9.54, 1.91, 8.98], [11.45, 1.91, 11.06], [9.54, 3.82, 11.06], [9.55, 1.87, 13.22], [11.41, 3.78, 13.22], [9.52, 3.91, 15.28], [11.29, 1.91, 15.53], [7.4, 10.78, 17.81], [8.96, 1.75, 18.02], [9.54, 7.63, 6.88], [0.0, 5.72, 6.88], [0.0, 7.63, 8.92], [9.54, 5.72, 8.98], [11.45, 5.72, 11.06], [9.54, 7.63, 11.06], [9.57, 5.77, 13.17], [0.03, 7.66, 13.22], [9.53, 7.81, 15.23], [0.0, 5.72, 15.35], [7.72, 4.12, 17.29], [9.53, 6.2, 17.21], [9.54, 0.0, 6.88], [0.0, 9.54, 6.88], [0.0, 11.45, 8.92], [9.54, 9.54, 8.98], [11.45, 9.54, 11.06], [9.54, 0.0, 11.06], [9.58, 9.56, 13.22], [11.45, 11.45, 13.35], [9.54, 11.29, 15.54], [0.15, 9.54, 15.53], [7.33, 7.72, 17.29], [9.69, 8.97, 18.02], [8.8, 1.76, 31.32], [9.24, 11.01, 31.52], [9.24, 11.01, 29.15], [8.8, 1.76, 29.17], [8.8, 1.76, 26.9], [9.24, 11.01, 26.9], [9.23, 11.01, 24.64], [8.8, 1.76, 24.67], [8.79, 1.76, 22.43], [9.24, 11.01, 22.34], [9.25, 11.05, 20.06], [8.82, 1.79, 20.26], [1.76, 2.64, 31.32], [2.2, 0.44, 31.52], [2.2, 0.44, 29.15], [1.76, 2.64, 29.17], [1.76, 2.64, 26.9], [2.2, 0.44, 26.9], [2.2, 0.43, 24.64], [1.76, 2.64, 24.67], [1.76, 2.64, 22.42], [2.2, 0.43, 22.34], [2.18, 0.38, 20.06], [1.79, 2.62, 20.25], [10.56, 4.4, 31.32], [11.0, 2.2, 31.52], [11.0, 2.2, 29.15], [10.56, 4.4, 29.17], [10.56, 4.4, 26.9], [11.0, 2.2, 26.9], [11.0, 2.2, 24.64], [10.56, 4.4, 24.63], [10.58, 4.41, 22.36], [11.01, 2.2, 22.34], [11.05, 2.18, 20.06], [10.6, 4.39, 20.08], [6.16, 3.52, 31.32], [6.6, 1.32, 31.52], [6.6, 1.32, 29.15], [6.16, 3.52, 29.17], [6.16, 3.52, 26.9], [6.6, 1.32, 26.9], [6.6, 1.32, 24.64], [6.16, 3.52, 24.66], [6.17, 3.53, 22.4], [6.6, 1.32, 22.3], [6.6, 1.37, 19.95], [6.16, 3.54, 20.22], [3.52, 5.28, 31.32], [3.96, 3.08, 31.52], [3.96, 3.08, 29.15], [3.52, 5.28, 29.17], [3.52, 5.28, 26.9], [3.96, 3.08, 26.9], [3.96, 3.08, 24.64], [3.52, 5.28, 24.66], [3.52, 5.27, 22.4], [3.97, 3.06, 22.33], [3.96, 3.04, 20.07], [3.54, 5.27, 20.22], [0.88, 7.04, 31.32], [1.32, 4.84, 31.52], [1.32, 4.84, 29.15], [0.88, 7.04, 29.17], [0.87, 7.04, 26.9], [1.32, 4.84, 26.9], [1.31, 4.84, 24.64], [0.87, 7.04, 24.63], [0.85, 7.03, 22.36], [1.32, 4.84, 22.29], [1.37, 4.83, 19.95], [0.83, 7.05, 20.08], [9.68, 8.8, 31.32], [10.12, 6.6, 31.52], [10.12, 6.6, 29.15], [9.68, 8.8, 29.17], [9.68, 8.8, 26.9], [10.12, 6.6, 26.9], [10.12, 6.6, 24.64], [9.68, 8.81, 24.67], [9.67, 8.8, 22.42], [10.11, 6.6, 22.29], [10.06, 6.6, 19.94], [9.65, 8.82, 20.25], [7.92, 6.16, 31.32], [8.36, 3.96, 31.52], [8.36, 3.96, 29.15], [7.92, 6.16, 29.17], [7.92, 6.16, 26.9], [8.36, 3.96, 26.9], [8.36, 3.96, 24.64], [7.92, 6.16, 24.66], [7.91, 6.17, 22.4], [8.37, 3.97, 22.33], [8.4, 3.96, 20.08], [7.89, 6.16, 20.22], [5.28, 7.92, 31.32], [5.72, 5.72, 31.52], [5.72, 5.72, 29.15], [5.28, 7.92, 29.17], [5.28, 7.92, 26.9], [5.72, 5.72, 26.9], [5.72, 5.72, 24.66], [5.28, 7.92, 24.66], [5.26, 7.91, 22.4], [5.72, 5.72, 22.32], [5.72, 5.72, 19.83], [5.27, 7.89, 20.22], [2.64, 9.69, 31.32], [3.08, 7.48, 31.52], [3.08, 7.48, 29.15], [2.64, 9.68, 29.17], [2.64, 9.68, 26.9], [3.08, 7.48, 26.9], [3.07, 7.48, 24.64], [2.63, 9.68, 24.67], [2.64, 9.67, 22.42], [3.06, 7.47, 22.33], [3.03, 7.48, 20.07], [2.62, 9.65, 20.25], [11.44, 11.45, 31.32], [0.44, 9.24, 31.52], [0.43, 9.24, 29.15], [11.44, 11.45, 29.17], [11.44, 11.45, 26.9], [0.43, 9.24, 26.9], [0.43, 9.24, 24.64], [11.44, 11.44, 24.64], [11.44, 11.44, 22.39], [0.43, 9.24, 22.34], [0.38, 9.26, 20.06], [11.44, 11.44, 20.12], [7.04, 10.57, 31.32], [7.48, 8.36, 31.52], [7.48, 8.36, 29.15], [7.04, 10.56, 29.17], [7.04, 10.57, 26.9], [7.48, 8.36, 26.9], [7.47, 8.36, 24.64], [7.04, 10.56, 24.63], [7.03, 10.58, 22.36], [7.47, 8.37, 22.33], [7.48, 8.4, 20.07], [7.05, 10.6, 20.08], [4.4, 0.88, 31.32], [4.84, 10.12, 31.52], [4.84, 10.12, 29.15], [4.4, 0.88, 29.17], [4.4, 0.88, 26.9], [4.84, 10.13, 26.9], [4.84, 10.13, 24.64], [4.4, 0.88, 24.63], [4.4, 0.85, 22.36], [4.84, 10.11, 22.29], [4.83, 10.07, 19.95], [4.39, 0.83, 20.08]], "relaxed_positions_A": [[1.91, 3.82, 6.88], [3.82, 1.91, 6.88], [3.82, 3.81, 8.92], [1.91, 1.91, 8.98], [3.82, 1.91, 11.06], [1.91, 3.82, 11.06], [1.88, 1.89, 13.22], [3.83, 3.77, 13.16], [1.92, 3.65, 15.22], [3.91, 1.93, 15.3], [11.44, 11.45, 17.83], [1.75, 2.47, 18.02], [1.91, 7.63, 6.88], [3.82, 5.72, 6.88], [3.82, 7.63, 8.92], [1.91, 5.72, 8.98], [3.82, 5.72, 11.06], [1.91, 7.63, 11.06], [1.88, 5.68, 13.17], [3.77, 7.62, 13.16], [1.93, 7.54, 15.3], [3.8, 5.61, 15.19], [10.73, 4.05, 17.88], [1.92, 5.2, 17.23], [1.91, 0.0, 6.88], [3.82, 9.54, 6.88], [3.82, 11.45, 8.92], [1.91, 9.54, 8.98], [3.82, 9.54, 11.06], [1.91, 0.0, 11.06], [1.89, 9.57, 13.22], [3.79, 0.03, 13.23], [1.9, 0.15, 15.54], [3.65, 9.53, 15.22], [0.71, 7.39, 17.88], [2.47, 9.7, 18.02], [5.72, 3.82, 6.88], [7.63, 1.91, 6.88], [7.63, 3.81, 8.92], [5.72, 1.91, 8.98], [7.63, 1.91, 11.06], [5.72, 3.82, 11.06], [5.76, 1.88, 13.17], [7.67, 3.83, 13.16], [5.83, 3.8, 15.19], [7.8, 1.92, 15.22], [4.05, 0.71, 17.88], [6.24, 1.92, 17.23], [5.72, 7.63, 6.88], [7.63, 5.72, 6.88], [7.63, 7.63, 8.92], [5.72, 5.72, 8.98], [7.63, 5.72, 11.06], [5.72, 7.63, 11.06], [5.72, 5.72, 13.1], [7.62, 7.67, 13.16], [5.61, 7.64, 15.19], [7.64, 5.83, 15.19], [4.12, 3.71, 17.31], [5.72, 5.72, 17.09], [5.72, 0.0, 6.88], [7.63, 9.54, 6.88], [7.63, 11.45, 8.92], [5.72, 9.54, 8.98], [7.63, 9.54, 11.06], [5.72, 0.0, 11.06], [5.68, 9.57, 13.17], [7.66, 11.42, 13.23], [5.72, -0.0, 15.35], [7.54, 9.52, 15.3], [3.71, 7.32, 17.31], [5.2, 9.53, 17.23], [9.54, 3.82, 6.88], [0.0, 1.91, 6.88], [0.0, 3.81, 8.92], [9.54, 1.91, 8.98], [11.45, 1.91, 11.06], [9.54, 3.82, 11.06], [9.55, 1.88, 13.22], [11.42, 3.79, 13.23], [9.52, 3.91, 15.3], [11.29, 1.9, 15.54], [7.39, 10.73, 17.88], [8.97, 1.75, 18.02], [9.54, 7.63, 6.88], [0.0, 5.72, 6.88], [0.0, 7.63, 8.92], [9.54, 5.72, 8.98], [11.45, 5.72, 11.06], [9.54, 7.63, 11.06], [9.57, 5.76, 13.17], [0.03, 7.66, 13.23], [9.53, 7.8, 15.22], [-0.0, 5.72, 15.35], [7.74, 4.12, 17.31], [9.53, 6.24, 17.23], [9.54, 0.0, 6.88], [0.0, 9.54, 6.88], [0.0, 11.45, 8.92], [9.54, 9.54, 8.98], [11.45, 9.54, 11.06], [9.54, 0.0, 11.06], [9.57, 9.55, 13.22], [11.45, 11.45, 13.34], [9.54, 11.29, 15.54], [0.15, 9.54, 15.54], [7.32, 7.74, 17.31], [9.7, 8.98, 18.02], [8.8, 1.76, 31.38], [9.24, 11.0, 31.58], [9.24, 11.0, 29.21], [8.8, 1.76, 29.23], [8.8, 1.76, 26.96], [9.24, 11.0, 26.96], [9.24, 11.01, 24.7], [8.8, 1.76, 24.71], [8.8, 1.76, 22.46], [9.23, 11.01, 22.38], [9.26, 11.05, 20.09], [8.81, 1.78, 20.31], [1.76, 2.64, 31.38], [2.2, 0.44, 31.58], [2.2, 0.44, 29.21], [1.76, 2.64, 29.23], [1.76, 2.64, 26.96], [2.2, 0.44, 26.96], [2.2, 0.44, 24.7], [1.76, 2.64, 24.71], [1.76, 2.65, 22.46], [2.21, 0.44, 22.38], [2.18, 0.39, 20.09], [1.78, 2.63, 20.31], [10.57, 4.4, 31.38], [11.01, 2.2, 31.58], [11.0, 2.2, 29.21], [10.56, 4.4, 29.23], [10.56, 4.4, 26.96], [11.0, 2.2, 26.96], [11.0, 2.2, 24.7], [10.56, 4.4, 24.68], [10.58, 4.4, 22.39], [11.01, 2.21, 22.38], [11.05, 2.18, 20.09], [10.6, 4.39, 20.16], [6.16, 3.52, 31.38], [6.6, 1.32, 31.58], [6.6, 1.32, 29.21], [6.16, 3.52, 29.23], [6.16, 3.52, 26.96], [6.6, 1.32, 26.96], [6.6, 1.32, 24.7], [6.16, 3.51, 24.73], [6.17, 3.54, 22.44], [6.59, 1.32, 22.35], [6.59, 1.37, 19.96], [6.15, 3.55, 20.3], [3.52, 5.28, 31.38], [3.96, 3.08, 31.58], [3.96, 3.08, 29.21], [3.52, 5.28, 29.23], [3.52, 5.28, 26.96], [3.96, 3.08, 26.96], [3.96, 3.08, 24.7], [3.51, 5.28, 24.73], [3.54, 5.27, 22.44], [3.97, 3.07, 22.39], [3.94, 3.06, 20.1], [3.55, 5.29, 20.3], [0.88, 7.04, 31.38], [1.32, 4.84, 31.58], [1.32, 4.84, 29.21], [0.88, 7.04, 29.23], [0.88, 7.04, 26.96], [1.32, 4.84, 26.96], [1.32, 4.84, 24.7], [0.88, 7.04, 24.68], [0.86, 7.04, 22.39], [1.32, 4.85, 22.35], [1.37, 4.85, 19.96], [0.84, 7.05, 20.16], [9.69, 8.8, 31.38], [10.13, 6.6, 31.58], [10.12, 6.6, 29.21], [9.68, 8.8, 29.23], [9.68, 8.8, 26.96], [10.12, 6.6, 26.96], [10.12, 6.6, 24.7], [9.68, 8.8, 24.71], [9.68, 8.8, 22.46], [10.12, 6.59, 22.35], [10.07, 6.59, 19.96], [9.66, 8.81, 20.31], [7.92, 6.16, 31.38], [8.36, 3.96, 31.58], [8.36, 3.96, 29.21], [7.92, 6.16, 29.23], [7.92, 6.16, 26.96], [8.36, 3.96, 26.96], [8.36, 3.96, 24.7], [7.93, 6.16, 24.73], [7.9, 6.17, 22.44], [8.37, 3.97, 22.39], [8.38, 3.95, 20.1], [7.89, 6.15, 20.3], [5.28, 7.92, 31.38], [5.72, 5.72, 31.58], [5.72, 5.72, 29.21], [5.28, 7.92, 29.23], [5.28, 7.92, 26.96], [5.72, 5.72, 26.96], [5.72, 5.72, 24.71], [5.28, 7.93, 24.73], [5.27, 7.9, 22.44], [5.72, 5.72, 22.39], [5.72, 5.72, 19.9], [5.29, 7.89, 20.3], [2.64, 9.68, 31.38], [3.08, 7.48, 31.58], [3.08, 7.48, 29.21], [2.64, 9.68, 29.23], [2.64, 9.68, 26.96], [3.08, 7.48, 26.96], [3.08, 7.48, 24.7], [2.64, 9.68, 24.71], [2.64, 9.68, 22.46], [3.07, 7.47, 22.39], [3.06, 7.5, 20.1], [2.63, 9.67, 20.31], [11.45, 11.45, 31.38], [0.44, 9.24, 31.58], [0.44, 9.24, 29.21], [11.45, 11.44, 29.23], [11.44, 11.44, 26.96], [0.44, 9.24, 26.96], [0.44, 9.24, 24.7], [11.44, 11.44, 24.7], [11.44, 11.44, 22.4], [0.43, 9.24, 22.38], [0.39, 9.27, 20.09], [11.44, 11.44, 20.16], [7.04, 10.56, 31.38], [7.48, 8.36, 31.58], [7.48, 8.36, 29.21], [7.04, 10.56, 29.23], [7.04, 10.56, 26.96], [7.48, 8.36, 26.96], [7.48, 8.37, 24.7], [7.04, 10.57, 24.68], [7.04, 10.58, 22.39], [7.47, 8.37, 22.39], [7.5, 8.38, 20.1], [7.05, 10.6, 20.16], [4.4, 0.88, 31.38], [4.84, 10.12, 31.58], [4.84, 10.12, 29.21], [4.4, 0.88, 29.23], [4.4, 0.88, 26.96], [4.84, 10.12, 26.96], [4.84, 10.13, 24.7], [4.4, 0.88, 24.68], [4.4, 0.86, 22.39], [4.85, 10.12, 22.35], [4.85, 10.07, 19.96], [4.39, 0.84, 20.16]], "largest_force_eV_per_A": 0.041}, "run_times": ["structure search with the learned potential PET-MAD and D3 (264 atoms): 363 s on 16 vCPUs (AMD EPYC).", "r²SCAN+rVV10 relaxation of a slab in our DFT code, 5 runs (108 to 264 atoms): 47 to 2,384 s each on 16 vCPUs (AMD EPYC, Intel Xeon).", "r²SCAN+rVV10 single point of a slab in our DFT code, 2 runs (264 atoms): 538 to 816 s each on 60 vCPUs (AMD EPYC).", "r²SCAN+rVV10 single point of a slab in our DFT code, 3 runs (108 to 156 atoms): 45 to 198 s each on 16 vCPUs (AMD EPYC, Intel Xeon)."]}